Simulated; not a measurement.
{"formula": "Mg2CrNb2O8", "space_group": "C2/c", "property": "band gap", "method": {"name": "HSE06, without phonons or spin–orbit coupling", "program": "dft", "known_error": "In our tests on 44 magnetic insulators of 3d metals, HSE06 missed the measured gap, mostly an edge of absorption, by 0.7 eV on average, and was usually too wide."}, "notes": ["Coordinates of k are in the reciprocal axes of the conventional cell.", "The remaining notes are on the crystal's structure and ground state.", "r²SCAN+U can choose the wrong magnetic order, or give one to a crystal that really has none."], "structure": {"cell": {"a": 19.036, "b": 5.975, "c": 5.13, "beta": 90.6}, "sites": [["Mg", "8f", 0.2291, 0.1407, 0.2468], ["Cr", "4e", 0, 0.1491, 0.25], ["Nb", "8f", 0.1167, 0.3349, 0.7414], ["O", "8f", 0.0583, 0.1323, 0.5774], ["O", "8f", 0.0719, 0.3882, 0.0745], ["O", "8f", 0.1878, 0.3969, 0.4528], ["O", "8f", 0.1909, 0.1451, 0.8816]], "relaxed_in": "r²SCAN+U (U = 1 eV on Cr)", "starting_structure": "a calculated one from the Materials Project"}, "values": {"band_gap_eV": 1.76, "gap_type": "indirect", "valence_top_at": "zone-boundary point k = (1, 0, 0)", "conduction_bottom_at": "zone-boundary point k = (0, 0, 0.5)", "least_direct_gap_eV": 1.79, "least_direct_gap_at": "zone-boundary point k = (0, 0, 0.5)", "sizes_of_the_largest_moments_within_atomic_spheres_μB": {"Cr": 3.06}}, "ground_state": {"method": "r²SCAN+U", "program": "dft", "energy_above_hull_meV_per_atom": 61, "band_gap_eV": 0.75, "magnetic_order": "antiferromagnetic"}, "notes_on_the_results": {"notes": ["The remaining notes are on the crystal's structure and ground state.", "The crystal's relaxation began in space group Cc with 26 atoms in the primitive cell, and ended within 0.03 Å of the higher symmetry of space group C2/c."]}, "run_times": {"this_property": ["HSE06 single point with band energies (26 atoms, 24 k-points, bands at 3 k-points, spin-polarised): 2.1 min on 16 vCPUs (AMD EPYC)."]}}